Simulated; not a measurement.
{"formula": "WMoS4", "space_group": "P-6m2", "property": "point defect", "of": {"defect": "N on S's site", "site": ["S", "2h", "1/3", "2/3", 0.1253]}, "method": {"name": "r²SCAN+rVV10 supercell at one k-point, searched from several starting structures in PBEsol, corrected for its size, and set against HSE06's band edges", "program": "VASP 6.6.1, with our DFT code for the band edges and the permittivity, and pydefect 0.10.1 for the correction", "known_error": "Twenty-four acceptors' levels were 0.26 eV from measured ones on average, and mostly too deep; formation energies were 0.5 eV off for Schottky and Frenkel pairs, nearly all in halides, and a like calculation of neutral oxygen vacancies was 0.8 eV off."}, "notes": ["Charges from +1 to −1 were calculated, in a supercell of 54 atoms whose images lie 9.5 Å apart. There, at one mean-value k-point, away from Γ, VASP relaxed eight defect structures with PBEsol, and then, with r²SCAN+rVV10, the best at each charge that the defect held. A relaxation stops, often at its first step in the second functional, once it is predicted to gain under 4 meV more in the first or 8 meV in the second, and that gain is counted. One that runs out of steps may have up to 50 meV left. The size correction (after Kumagai and Oba) uses a static permittivity of 5.6 to 14.1 by axis. Of three sites it is on the one that is lowest at a charge of −1, by 0.07 and 0.07 eV in PBEsol. Its other charges were started only there, and on another site its levels may differ. Of the four sites that S has, only three were calculated.", "N₂ is taken as no richer than at 1000 K and 1 bar, and all else is at 0 K."], "caution": "Some of these results are doubtful; see the notes after them.", "structure": {"cell": {"a": 3.171, "c": 12.464}, "sites": [["W", "1a", 0, 0, 0], ["Mo", "1d", "1/3", "2/3", 0.5], ["S", "2g", 0, 0, 0.3751], ["S", "2h", "1/3", "2/3", 0.1253]], "relaxed_in": "r²SCAN+rVV10", "starting_structure": "a calculated one from the Alexandria database"}, "values": {"host_band_gap_eV": 1.37, "stable_charges": [0, -1], "transition_levels": [{"charges": "0/-1", "above_valence_band_eV": 0.31, "below_conduction_band_eV": 1.06, "kind": "probably a shallow acceptor"}], "formation_energy_with_fermi_level_at_valence_band_top_eV": {"0": 1.48, "-1": 1.79}, "formation_energy_with_fermi_level_in_mid_gap_eV": 1.1, "growth_for_these_energies": {"favours_the_defect": "most", "chemical_potentials_from_elements_at_0_K_eV": {"N": -1.03, "S": -1.36}, "in_equilibrium_with": ["N₂ gas at 1000 K and 1 bar", "solid MoS₂ from the Materials Project", "solid WN from OQMD"]}, "unpaired_electrons": {"0": 1, "-1": 0}}, "ground_state": {"method": "r²SCAN+rVV10", "program": "our DFT code", "energy_above_hull_meV_per_atom": 0, "magnetic_order": "none"}, "notes_on_the_results": {"notes": ["Aligned by the mean electrostatic potential, HSE06's valence-band top lies 0.25 eV below r²SCAN+rVV10's, and its conduction-band bottom 0.09 eV above r²SCAN+rVV10's, whose gap is 1.02 eV with the supercell's settings. These values leave out spin–orbit coupling, which narrows the ground state's gap by 0.02 eV. Unless it is said below, a deep level stays put while those edges move, so its depth changes by that edge's shift.", "At a charge of 0 the hole has a wide orbital made of the band's own states, so that hole's energy is counted from the valence-band top, and moves with it from r²SCAN to HSE06.", "At a charge of −1, it has 3 W at 2.03 Å, where S had 3 W at 2.41 Å, and lies 0.5 Å off the site. At a charge of 0, with one unpaired electron and 55% of the atoms' spin on one N and three W, it has 3 W at 2.00 to 2.03 Å, where S had 3 W at 2.41 Å, and lies 0.5 Å off the site.", "The following capture's numbers are only for information, and aren't settled, since a carrier has a wide orbital, which so small a cell confines. At a charge of 0 the defect can capture an electron from the conduction-band bottom, which frees 1.06 eV. The atoms then move, by 0.4 amu^½ Å in mass-weighted distance, and give 0.03 eV to phonons, so the emission peaks at 1.02 eV. They relax too little within the cell for the phonons' energy to be told from noise, but by a classical estimate the band is 0.10 eV wide at half its height at 300 K. As it came, that energy is 57 meV, for a Huang–Rhys factor of 0.6, which is only for information. The two states' parabolas cross 7.6 eV up, which is the classical barrier to capture without light. Any error in HSE06's gap passes into these energies.", "The level (0/−1) is probably shallow, since nearly all of its depth is the correction for the cell's size. Only the nearest neighbours are listed, so longer bonds may be left out.", "The remaining notes are on the crystal's structure and ground state.", "The crystal's relaxation began in space group P3m1 with 6 atoms in the primitive cell, and ended within 0.03 Å of the higher symmetry of space group P-6m2.", "At its size, the gap in r²SCAN+rVV10 is typically 20 to 40% too narrow, by our tests, and can be under half the real one."]}, "run_times": {"this_property": ["Our DFT code, r²SCAN single point, 2 runs (6 atoms): 5 s (98 k-points) and 8 s (432 k-points) on 4 vCPUs (AMD EPYC).", "Our DFT code, r²SCAN single point with band energies, 3 runs (6 atoms, 225 k-points): from 5 s (bands at 17 k-points) to 13 s (bands at 179 k-points) on 4 vCPUs (AMD EPYC), summing to 24 s.", "Our DFT code, HSE06 single point with band energies (6 atoms, 225 k-points, bands at 1 k-point): 37 s on 16 vCPUs (AMD EPYC).", "Our DFT code, HSE06 single point (6 atoms, 225 k-points): 27 s on 16 vCPUs (AMD EPYC).", "Our DFT code, r²SCAN DFPT Γ-point phonons, permittivity and Born charges with their ground state (6 atoms, 225 k-points, 4,704-point non-uniform k-mesh for the field's response in a reduced basis): 7.6 min on 16 vCPUs (AMD EPYC).", "pydefect, finite-size charge corrections, 9 runs: 2 to 3 s each on 4 vCPUs, summing to 22 s.", "Its runs, timed or not, include those on the perfect crystal, and any on an element, but not those behind its hull of competing phases."]}}